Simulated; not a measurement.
{"formula": "Pr2Fe2O3S2", "space_group": "I4/mmm", "property": "effective masses", "method": {"name": "r²SCAN without spin–orbit coupling or phonons, as the bare bands' conductivity masses, averaged over each edge's carriers at 300 K", "program": "Our DFT code and BoltzTraP2 26.3.1", "known_error": "We have no test on magnets or on bands as narrow as its electrons' and holes', whose masses depend strongly on the functional, and whose real carriers often hop as small polarons."}, "notes": ["A carrier's mass is the harmonic mean over directions.", "The distance to the next band is the least at one k-point, among the states within 0.1 eV of the edge.", "The masses are averaged over magnetic domains.", "Real 4f levels, which are left out, can lie within the gap, and then take the place of a band edge.", "The moments are held in their order, which a real crystal may have lost at 300 K. Another order, even of nearly the same energy, can halve or double a heavy mass.", "Values are capped at 50 mₑ. A heavier mass is only rough, and the interpolation's noise can make it far too light.", "The magnetic cell is 4 times as large as the crystal's primitive cell. That folds the bands, so the next band can be the same one, brought from another wavevector.", "The remaining notes are on the crystal's structure and ground state.", "Pr is calculated as trivalent, with its 4f electrons held in the core, so their moment and levels are left out. Its PAW file is pslibrary's, regenerated with an added f projector that was set by agreement with VASP.", "Pr's filled 4f level can really lie above the anions' bands, and narrow the gap greatly.", "r²SCAN can choose the wrong magnetic order, or give one to a crystal that really has none.", "r²SCAN puts the magnetic metals Cr, Fe and Co too low in energy beside many of their compounds, so this crystal's energy above the hull may be too high."], "caution": "Some of these results are doubtful; see the notes after them.", "values": {"electron_mass_mₑ": "over 50", "electron_masses_by_direction_mₑ": {"in the ab plane": "over 50", "along c": "over 50"}, "electron_density_of_states_mass_mₑ": 15, "effective_density_of_conduction_states_at_300_K_per_cm3": 1.4e+21, "distance_to_the_next_conduction_band_of_its_spin_eV": 0.54, "hole_mass_mₑ": 5.7, "hole_masses_by_direction_mₑ": {"in the ab plane": 3.8, "along c": "over 50"}, "hole_density_of_states_mass_mₑ": 7.0, "effective_density_of_valence_states_at_300_K_per_cm3": 4.6e+20, "distance_to_the_next_valence_band_of_its_spin_eV": 0.16}, "structure": {"cell": {"a": 4.009, "c": 17.925}, "sites": [["Pr", "4e", 0, 0, 0.1815], ["Fe", "4c", 0, 0.5, 0], ["O", "2a", 0, 0, 0], ["O", "4d", 0, 0.5, 0.25], ["S", "4e", 0, 0, 0.4069]], "relaxed_in": "r²SCAN", "starting_structure": "a calculated one from the Materials Project"}, "ground_state": {"method": "r²SCAN", "program": "our DFT code", "energy_above_hull_meV_per_atom": 55, "magnetic_order_without_4f_moments": "antiferromagnetic"}, "notes_on_the_results": {"notes": ["Electrons: 51 mₑ in the ab plane and 320 along c, with a harmonic mean of 71. Their density-of-states mass, with all bands and valleys, is 14.5 mₑ. At the edge's own wavevector, the next band of its spin lies 0.61 eV higher. Among the states within 0.1 eV of the edge, that vertical distance falls to about 0.54 eV.", "Holes: 3.77 mₑ in the ab plane and 1700 along c, with a harmonic mean of 5.66. Their density-of-states mass, with all bands and valleys, is 6.95 mₑ. At the edge's own wavevector, the next band of its spin lies 0.20 eV lower. Among the states within 0.1 eV of the edge, that vertical distance falls to about 0.16 eV.", "HSE06 puts a band edge in another valley, so the masses may differ from these.", "The gap of these bands, 0.61 eV, is well under HSE06's, 3.01, but HSE06 can overstate the gaps of such compounds, so either may be the nearer.", "The remaining notes are on the crystal's structure and ground state.", "Without a U, the gap in r²SCAN of a compound with moments on an open d shell can be several times too narrow."]}, "run_times": {"this_property": ["Our DFT code, r²SCAN single point with band energies, 5 runs (36 atoms, 75 k-points, spin-polarised): from 39 s (bands at 2 k-points) to 3.2 min (bands at 320 k-points) on 16 vCPUs (AMD EPYC), summing to 10 min.", "BoltzTraP2, band interpolation and Boltzmann transport (36 atoms, 10 bands, 227 irreducible k-points): 4 s on 4 vCPUs (AMD EPYC).", "Together these used 2.8 vCPU-hours."]}}